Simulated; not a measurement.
{"formula": "Ca2Ag3AsO6", "space_group": "C2/m", "property": "elastic stiffness", "method": {"name": "r²SCAN, from the stresses under strains of about 1% with the atoms relaxed, at 0 K", "program": "dft", "known_error": "In our tests of r²SCAN on semiconductors and insulators without moments, the bulk modulus was typically 6% from the measured one (167 crystals), and the shear modulus 4%, mostly too high (57)."}, "notes": ["The constants are the independent ones, in Voigt's notation, with x along a and y in the plane of a and b.", "The first three moduli are a polycrystal's, as Hill's means of Reuss's and Voigt's bounds, and they give the sound speeds and the Debye temperature. The hydrostatic bulk modulus is a single crystal's, in the limit of zero pressure. The minimum conductivity is Cahill's estimate of what vibrations alone would carry in the same solid fully disordered, at high temperature, and isn't the crystal's.", "An elastically stable crystal can still have unstable vibrations.", "The remaining notes are on the crystal's structure and ground state.", "r²SCAN puts Cu's and Ag's filled d levels too high, so such a compound's gap is typically 0.8 to 1.5 eV too narrow, and can close."], "caution": "Some of these results are doubtful; see the notes after them.", "structure": {"cell": {"a": 5.698, "b": 9.957, "c": 6.441, "beta": 108.19}, "sites": [["Ag", "2a", 0, 0, 0], ["Ag", "4g", 0, 0.3586, 0], ["Ca", "4h", 0, 0.1669, 0.5], ["As", "2d", 0, 0.5, 0.5], ["O", "4i", 0.1678, 0, 0.3358], ["O", "8j", 0.078, 0.3629, 0.336]], "relaxed_in": "r²SCAN", "starting_structure": "a calculated one from the Alexandria database"}, "values": {"bulk_modulus_GPa": 106, "shear_modulus_GPa": 33.2, "young_modulus_GPa": 90.2, "poisson_ratio": 0.36, "elastically_stable": true, "elastic_constants_GPa": {"C11": 166, "C12": 62.1, "C13": 62.8, "C22": 152, "C23": 49.5, "C33": 335, "C44": 9.5, "C55": 14.1, "C66": 41.2, "C15": -1.1, "C25": -0.9, "C35": -9.5, "C46": -0.5}, "density_g_per_cm3": 5.5, "hydrostatic_bulk_modulus_GPa": 101, "bulk_modulus_bounds_GPa": [101, 111], "shear_modulus_bounds_GPa": [21.4, 44.9], "universal_anisotropy_index": 5.6, "bulk_over_shear_modulus": 3.2, "young_moduli_along_x_y_z_GPa": [135, 127, 300], "linear_compressibilities_along_x_y_z_per_TPa": [3.71, 4.52, 1.67], "longitudinal_sound_speed_km_per_s": 5.23, "transverse_sound_speed_km_per_s": 2.46, "mean_sound_speed_km_per_s": 2.77, "debye_temperature_K": 338, "minimum_lattice_thermal_conductivity_W_per_m_K": 0.95}, "ground_state": {"method": "r²SCAN", "program": "dft", "energy_above_hull_meV_per_atom": 62, "magnetic_order": "none"}, "notes_on_the_results": {"notes": ["The crystal is so anisotropic that its polycrystal's shear modulus, and what follows from that, is only a rough guide."]}, "run_times": {"this_property": ["r²SCAN relaxation in a fixed cell for the elastic constants, 9 runs (12 atoms, 100 k-points): from 7 s (4 steps) to 22 s (6 steps) on 16 vCPUs, summing to 2.1 min."]}}